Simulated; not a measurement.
{"formula": "GaVMoO6", "space_group": "P4_2nm", "property": "relaxed structure and formation energy", "method": {"name": "r²SCAN+U (U = 1 eV on V and 2.7 eV on Mo)", "program": "dft", "known_error": "On oxides and halides with a U in our tests, it missed measured formation enthalpies by 0.03 eV per atom and volumes by 1% on average. Its competing phases and elements may have used any of our builds. Put on one zero, their energies agreed within 0.13 meV per atom in nine of ten, but about one magnetic run in fifty ended in another state."}, "notes": ["A learned potential took the relaxation's first steps, and DFT finished it. No distortion of lower symmetry was looked for, except any that an order of spins or orbitals brings, so the crystal may be unstable against one.", "The energies of the metals with a U, and of O₂, F₂ and Cl₂, each have a shift that is fitted to measured formation enthalpies.", "A label such as O1 counts that element's sites, in the structure's order.", "Our list of phases has no other structure of this formula, so none was compared.", "Its gap is called direct or indirect in the zone of the magnetic cell, which is twice as large as the crystal's primitive cell and folds its bands.", "The gap in r²SCAN+U may be too narrow, but a U on Mo or W can also open a gap in a crystal that is really a metal.", "r²SCAN+U can choose the wrong magnetic order, or give one to a crystal that really has none.", "A U can give moments to a compound with one d electron that really has none, as it does the metal SrVO₃, and VO₂, whose ions really pair."], "caution": "Some of these results are doubtful; see the notes after them.", "values": {"formation_energy_eV_per_atom": -2.182, "energy_above_hull_meV_per_atom": 18, "band_gap_eV": 1.31, "gap_is_direct": false, "least_direct_gap_eV": 1.38, "density_g_per_cm3": 5.59, "volume_Å3_per_atom": 10.31, "magnetic_order": "antiferromagnetic", "kind_of_order_is_decided_in_this_method": true, "net_moment_μB_per_formula_unit": 0.0, "dimensions_of_bonding": 3, "is_polar": true, "nearest_neighbours_Å": {"V–O": 1.88, "Mo–O": 1.9, "Ga–O": 1.94}, "neighbours": {"Ga": "6 O (2 at 1.94 and 4 at 2.01 Å) [GaO₆ octahedron, angles 79 to 100°]", "V": "6 O (2 at 1.88, 2 at 1.93 and 2 at 2.00 Å) [VO₆ octahedron, angles 80 to 100°]", "Mo": "6 O (2 at 1.90, 2 at 1.97 and 2 at 2.02 Å) [MoO₆ octahedron, angles 78 to 101°]", "O1": "1 V at 1.93 Å, 1 Ga at 1.94 Å and 1 Mo at 1.97 Å", "O2": "1 Mo at 1.90 Å, 1 V at 2.00 Å and 1 Ga at 2.01 Å", "O3": "1 V at 1.88 Å, 1 Ga at 2.01 Å and 1 Mo at 2.02 Å"}, "shortest_distances_of_other_pairs_Å": {"V–Mo": 3.0, "Ga–Mo": 3.07, "Ga–V": 3.09}, "lowest_mixture_of_other_formulas": [{"formula": "VMoO5", "space_group": "P4/n", "share_of_atoms": 0.389, "formation_energy_eV_per_atom": -2.167, "structure_is_from": "our own calculations"}, {"formula": "Ga2O3", "space_group": "C2/m", "share_of_atoms": 0.278, "formation_energy_eV_per_atom": -2.176, "structure_is_from": "the Materials Project"}, {"formula": "MoO2", "space_group": "P4_2/mnm", "share_of_atoms": 0.167, "formation_energy_eV_per_atom": -2.052, "structure_is_from": "the Materials Project"}, {"formula": "VO2", "space_group": "P2_1/c", "share_of_atoms": 0.167, "formation_energy_eV_per_atom": -2.465, "structure_is_from": "our own calculations"}], "energy_above_that_mixture_meV_per_atom": 18}, "structure": {"cell": {"a": 4.502, "c": 9.159}, "sites": [["Ga", "2a", 0, 0, 0], ["V", "2a", 0, 0, 0.3369], ["Mo", "2a", 0, 0, 0.665], ["O", "4c", 0.1957, 0.1957, 0.4982], ["O", "4c", 0.201, 0.201, 0.1691], ["O", "4c", 0.2054, 0.2054, 0.8336]], "relaxed_in": "r²SCAN+U (U = 1 eV on V and 2.7 eV on Mo)", "before_relaxation": {"source": "a calculated one from the Alexandria database", "space_group": "P4_2nm", "cell": {"a": 4.579, "c": 9.282}, "sites": [["Ga", "2a", 0, 0, 0], ["V", "2a", 0, 0, 0.3358], ["Mo", "2a", 0, 0, 0.6654], ["O", "4c", 0.1953, 0.1953, 0.4982], ["O", "4c", 0.1993, 0.1993, 0.1688], ["O", "4c", 0.2039, 0.2039, 0.8336]]}}, "notes_on_the_results": {"notes": ["The hull is built from a list of measured and predicted phases of these elements, in the same method. Most of those were relaxed by a learned potential and then loosely by DFT, which in a few left the potential's cell as it was. Where a further search of such a phase's structure and magnetic order ended lower and lowers the hull, that result counts.", "Through its 6 O, Ga shares edges with 1 V and 1 Mo, and corners with 4 V and 4 Mo. Through its 6 O, V shares edges with 1 Ga and 1 Mo, and corners with 4 Ga and 4 Mo. Through its 6 O, Mo shares edges with 1 Ga and 1 V, and corners with 4 Ga and 4 V.", "The formation energy is relative to α-Ga, V's fitted energy, Mo's fitted energy and O₂'s fitted energy.", "Occupations of the d shells' natural orbitals, out of 1 for each spin, with U = 2.7 eV on Mo and 1 eV on V: V, majority 0.99, 0.37, 0.29, 0.23, 0.21 and minority 0.30, 0.28, 0.18, 0.16, 0.08; Mo, majority 0.97, 0.41, 0.37, 0.35, 0.32 and minority 0.38, 0.37, 0.29, 0.28, 0.15.", "The electrons with a U may settle in several states, and this is the lowest that a search found in this cell."]}, "run_times": {"relaxation_and_ground_state": ["The learned potential PET-OMat, first guess at the structure, which DFT may not use (18 atoms): 9 s on 4 vCPUs (AMD EPYC).", "r²SCAN+U single point, 15 runs: from 12 s (18 atoms, 100 k-points, light settings) to 44 s (18 atoms, 192 k-points, spin-polarised) on 4 vCPUs (AMD EPYC), summing to 6.4 min.", "r²SCAN+U single point, 12 runs (spin-polarised): from 12 s (36 atoms, 75 k-points, light settings) to 37 s (36 atoms, 64 k-points, light settings) on 16 vCPUs (AMD EPYC), summing to 4.2 min.", "r²SCAN+U search for the lowest filling of the orbitals, 2 runs (spin-polarised, light settings): 20 s (36 atoms, 9 k-points) and 88 s (18 atoms, 16 k-points) on 4 vCPUs (AMD EPYC).", "r²SCAN+U relaxation, 3 runs (18 atoms, spin-polarised, 6 steps): from 21 s (75 k-points) to 24 s (100 k-points) on 16 vCPUs (AMD EPYC), summing to 67 s.", "r²SCAN+U single point with band energies, 3 runs (36 atoms, 100 k-points, spin-polarised): from 33 s (bands at 7 k-points) to 47 s (bands at 41 k-points) on 16 vCPUs (AMD EPYC), summing to 2.1 min.", "Together these used 2.5 vCPU-hours."]}}